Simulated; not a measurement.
{"formula": "Si(NH2)2F2", "space_group": "C2/m", "property": "refractive index and optical absorption", "method": {"name": "r²SCAN+rVV10 by independent particles, moved to HSE06's gap, without excitons, local fields, phonons or spin–orbit coupling", "program": "dft", "known_error": "In our tests on 54 crystals with direct gaps over 1.2 eV, it missed the refractive index measured below the gap by 3% on average, while Abbe numbers were about a quarter too high, and absorption near the edge was often only half the measured."}, "notes": ["Local fields would lower the index and the absorption most for light polarised perpendicular to its chains.", "The onsets rest on HSE06's gap, which is too narrow in such halides, and leave out excitons, which lower a real edge and so take back part of that error. In our tests on five, that gap lay from 1.5 eV under the measured edge of absorption to 0.3 above it.", "The remaining notes are on the crystal's structure and ground state.", "The gap in r²SCAN+rVV10 is typically 20 to 30% too narrow, by our tests."], "values": {"refractive_index_at_long_wavelengths": 1.57, "electronic_permittivity": 2.46, "refractive_index_at_589_nm": 1.58, "refractive_index_at_589_nm_by_polarisation": {"at 40° from c": 1.56, "at 24° from a": 1.58, "along b": 1.59}, "birefringence_at_long_wavelengths": 0.019, "birefringence_at_589_nm": 0.021, "abbe_number": 94, "onset_of_direct_absorption_at_1_per_μm_eV": 7.86, "onset_above_band_gap_eV": 0.36, "onset_of_direct_absorption_at_10_per_μm_eV": 9.28, "direct_absorption_at_589_nm_per_μm": 0, "efficiency_of_an_ideal_solar_cell_0.5_μm_thick_by_direct_absorption_percent": 0.0}, "structure": {"cell": {"a": 10.153, "b": 2.832, "c": 4.842, "beta": 106.04}, "sites": [["Si", "2a", 0, 0, 0], ["N", "4i", 0.3983, 0, 0.785], ["H", "4i", 0.2988, 0, 0.7913], ["H", "4i", 0.3987, 0, 0.5751], ["F", "4i", 0.1059, 0, 0.7838]], "relaxed_in": "r²SCAN+rVV10", "starting_structure": "a calculated one from the Open Quantum Materials Database"}, "ground_state": {"method": "r²SCAN+rVV10", "program": "dft", "energy_above_hull_meV_per_atom": 0, "magnetic_order": "none"}, "notes_on_the_results": {"notes": ["Every transition is moved up by 1.14 eV, which makes the least direct gap 7.54 eV, as in HSE06. The band gap in HSE06 is 7.50 eV, and without phonons nothing is absorbed between the two.", "The transition across r²SCAN+rVV10's least direct gap, at Γ, is forbidden or nearly so: its Kane energy 2|p|²/m is under 0.01 eV. The first transition at that point whose mean Kane energy is 1 eV or more lies 0.29 eV higher.", "Direct absorption that is under 1 per μm, but can still matter in a thick piece, begins at the least direct gap of 7.54 eV.", "Some polarisation reaches 1 per μm at 7.82 eV, and at 9.55 eV all of them do, a spread of 1.73 eV. The first polarisation lies along b and the last at 35° from c, 90° apart.", "Up to 15 eV, the mean ε₂, smoothed by 0.1 eV, has peaks of 2.7 at 12.5 eV and 3.1 at 13.9 eV."]}, "run_times": {"this_property": ["HSE06 single point with band energies (9 atoms, 80 k-points, bands at 4 k-points): 7 s on 16 vCPUs (Intel Xeon).", "r²SCAN+rVV10 single point with independent-particle optics (9 atoms, 240 k-points, 120-point k-mesh for the optics, 37 bands, k·p interpolation between the k-points): 41 s on 4 vCPUs (Intel Xeon).", "r²SCAN+rVV10 single point with independent-particle optics (9 atoms, 240 k-points, 1 k-point for the optics, 15 empty bands): 16 s on 4 vCPUs (Intel Xeon).", "Together these used 5.7 vCPU-minutes."]}}